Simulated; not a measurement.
{"formula": "HeZn6O6", "space_group": "Pm-3", "property": "band gap", "method": {"name": "HSE06, without phonons or spin–orbit coupling, but for the values that name the coupling", "program": "dft", "known_error": "In our tests on 31 oxides and halides of Zn, Cd, Ga, In, Ge, Sn or Sb, HSE06's gap was nearly always narrower than the measured one, by 0.55 eV on average."}, "values": {"band_gap_eV": 3.06, "gap_type": "direct", "valence_top_at": "Γ", "conduction_bottom_at": "Γ", "least_direct_gap_eV": 3.06, "band_gap_with_spin_orbit_eV": 3.04}, "structure": {"cell": {"a": 5.584}, "sites": [["He", "1a", 0, 0, 0], ["Zn", "6f", 0.2503, 0, 0.5], ["O", "6g", 0.2498, 0.5, 0]], "relaxed_in": "r²SCAN", "starting_structure": "a calculated one from the Alexandria database"}, "ground_state": {"method": "r²SCAN", "program": "dft", "energy_above_hull_meV_per_atom": 98, "band_gap_eV": 1.75, "magnetic_order": "none"}, "notes_on_the_results": {"notes": ["The gap with spin–orbit coupling is HSE06's, less the 0.02 eV that the coupling takes from the gap in r²SCAN on this structure."]}, "run_times": {"this_property": ["HSE06 single point with band energies (13 atoms, 54 k-points, bands at 2 k-points): 25 s on 16 vCPUs (Intel Xeon).", "r²SCAN+SOC single point with band energies (13 atoms, 54 k-points, with a search for the band edges over many further k-points): 8 s on 16 vCPUs (Intel Xeon).", "Together these used 8.8 vCPU-minutes.", "Of these, the runs added for a study of the band edges with spin–orbit coupling (methods run: r²SCAN+SOC) used 2.1 vCPU-minutes.", "A calculation may also rest on runs that weren't added for it."]}}